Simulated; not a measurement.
{"formula": "Co8Au", "space_group": "I4/mmm", "property": "electric field gradients and quadrupole couplings", "method": {"name": "r²SCAN", "program": "dft", "known_error": "These runs use the DFT code's usual PAW data, as the ground state did."}, "notes": ["The gradients are for atoms at rest. Vzz is the tensor's principal value of largest size. A coupling is the size of eQVzz/h, for the isotope's tabulated quadrupole moment Q (Stone, IAEA, INDC(NDS)-0833, 2021). A site's number counts its element's sites in the structure's order.", "Spin–orbit coupling is left out, which can move the gradients at and beside Au. In our tests it moved some heavy elements' by next to nothing, and Bi's in Bi₂Se₃ by over half.", "The gradients are those of the magnetic state, whose order, uneven filling of the orbitals or slight distortion can give a site a gradient or an asymmetry that the structure's symmetry forbids. Where it makes a site's atoms differ, the largest is given. An NQR line leaves out the hyperfine field of that order, which would split it.", "The remaining notes are on the crystal's structure and ground state.", "r²SCAN puts the magnetic metals Cr, Fe and Co too low in energy beside many of their compounds, so one that has been made can seem unstable, most of all where that element is among its competing phases.", "r²SCAN can give a metal moments that are too large, or that the real one lacks, and can choose the wrong order."], "caution": "Some of these results are doubtful; see the notes after them.", "values": {"sites": {"Co1": {"Vzz_1e21_V_per_m2": 1.49, "asymmetry": 0.83, "isotope": "59Co", "quadrupole_coupling_size_MHz": 15.1, "highest_NQR_line_MHz": 3.0}, "Co2": {"Vzz_1e21_V_per_m2": -0.59, "asymmetry": 0.65, "isotope": "59Co", "quadrupole_coupling_size_MHz": 6.01, "highest_NQR_line_MHz": 1.23}, "Au": {"Vzz_1e21_V_per_m2": 2.18, "asymmetry": 0.0, "Vzz_axis": "along c", "isotope": "197Au", "quadrupole_coupling_size_MHz": 28.9, "highest_NQR_line_MHz": 14.4}}}, "structure": {"cell": {"a": 7.639, "c": 3.572}, "sites": [["Co", "8h", 0.3229, 0.3229, 0], ["Co", "8i", 0.3415, 0, 0], ["Au", "2a", 0, 0, 0]], "relaxed_in": "r²SCAN", "starting_structure": "a calculated one from the Alexandria database"}, "ground_state": {"method": "r²SCAN", "program": "dft", "energy_above_hull_meV_per_atom": 91, "magnetic_order": "ferromagnetic"}, "notes_on_the_results": {"notes": ["By Löwdin's projections in the DFT code, Au's d orbitals hold 9.63 electrons, and dxy + dx²−y² − (dxz + dyz)/2 − dz² is −0.01, with z along the axis of Vzz. These counts move charge from anions to cations, so they compare only between sites with like neighbours, and to about 0.03 electron. A positive imbalance makes Vzz more positive, but uneven p orbitals, which aren't counted, often outweigh it.", "The gradient at Au is less sure than the known error says. Those of linear gold(I) were 11 to 38% too small, and those of square-planar gold(III) up to 1.9 mm/s off, most of all where the measured one is near zero.", "At Co1 and Co2, a coarser mesh of k-points may change the gradient by up to a quarter, or by 0.04 × 10²¹ V/m² where it is small.", "Where the asymmetry is near 1, Vzz's sign and axis say little."]}, "run_times": {"this_property": ["r²SCAN single point with electric field gradients (9 atoms, 3,993 k-points, spin-polarised): 74 s on 16 vCPUs (Intel Xeon).", "r²SCAN single point with electric field gradients on a coarser k-mesh as a check (9 atoms, 2,187 k-points, spin-polarised): 2.5 min on 4 vCPUs (Intel Xeon).", "r²SCAN single point (9 atoms, 1,029 k-points, spin-polarised): 46 s on 16 vCPUs (Intel Xeon).", "Together these used 42 vCPU-minutes."]}}